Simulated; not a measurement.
{"what": "The passage of one Cd atom through graphene with a 21.8° tilt boundary of pentagons and heptagons.", "series": ["Metals through graphene with a 21.8° tilt boundary of pentagons and heptagons (the metal changes)", "Cd through openings in graphene (the opening changes)"], "method": "Plane-wave PAW DFT in our DFT code, with a smooth cutoff about 390 eV, Gaussian smearing of 0.05 eV, a dipole correction and a search for lower electronic states at each minimum and top. Structures, and every value that names no other method, are from r²SCAN+rVV10 on a shifted 2×2 k-mesh, at its own lattice constant. The values of HSE06+rVV10, rev-vdW-DF2, RPBE are single points at those structures, and not their own minima or saddles. HSE06's rVV10 has our DFT code's own fitted damping. RPBE has no dispersion. Each value under energies includes the change that r²SCAN+rVV10 gave on a shifted 4×4 k-mesh. The periodic cell is neutral, with one guest, and the sheet free-standing, with no substrate, metal film or field. Energies are static, with no zero-point or thermal terms, and with collinear spin and no spin–orbit coupling.", "search": "The learned potential PET-MAD-S 1.6 proposed the structures: it dropped the atom on up to ten spots of each face (or of one, where they're alike) and put it at 16 random places in the sheet, all within 2.3 Å of the defect's middle, and relaxed 14 ways through, of which 2 had their minima relaxed in DFT. The minima and tops given here were then relaxed in r²SCAN+rVV10, with every atom free and the cell fixed, the tops by a climbing elastic band. The atom was also dropped into the widest channel in r²SCAN+rVV10 itself. The path is the lowest over all those hops, which may be joined through copies by symmetry. Hops that looked far lower than the highest weren't climbed. No path was tried on which the atom stays behind in place of one of the sheet's, so a lower route may exist. The landings and the path were chosen on the coarser k-mesh. In choosing the deepest minimum, two more within 0.15 eV of the lowest were also compared on the finer one.", "lab_check": "The barriers are unchecked, as we found no measured one for a metal's passage through a known opening. Against related measurements, mostly on supported sheets or bulk crystals, r²SCAN+rVV10 missed two of our marks. Taking a top under the free atom's energy plus 0.3 eV as passable, it gave 4 of 5 reported outcomes (3 of them inferred with DFT's help), but not the only one that was blocked, Au at bilayer silica. For K on graphene it gave a binding 46% (0.46 eV) stronger, and a height just over 7% lower, than those on graphite, against marks of 25% and 7%. It met our marks on 6 bond lengths in graphene's holes (1.2% off on average; 4 are EXAFS fits of N-doped carbon powders) and on adatoms' sites and magnetism (5 of 6 right, but not Co's site).", "known_errors": "The search can miss a lower path or minimum. A second one, with other random starts and twice the effort, moved 5 of 58 random cases' barriers by over 0.1 eV: one down by 0.4 eV (53%), and four up by 8 to 14%. Another learned potential led DFT to a barrier over 0.1 eV lower in 2 of 27 (by 4 to 5%), and to such a deeper minimum in 1 of 28 (by 7% of its binding). Cells about twice as large moved 10 barriers by 0.05 eV on average (1.5% of their mean, but 45% of the smallest), and their binding energies by up to 7%, though the cases that depend most on the k-mesh weren't among them. In 4 cases VASP, on the same structures, differed by up to 0.02 eV in the barrier (at most 8%) and up to 0.13 eV in the binding energy (29% of that one).", "definitions": "A minimum counts if the guest has pulled none of the sheet's atoms from its place and lies within 3.1 Å of the defect's axis, or else only where no other was found. A landing is the lowest such one that an atom dropped from that side relaxed into, which can lie within the sheet, or at which the proposed paths stopped at over 0.5 Å from the middle on that side, if the way from there has the same top. A barrier is the path's top over that landing, so it leaves out the energy to get away again afterwards. The binding energy is the free atom's and the empty sheet's, less that of the deepest minimum that counts, which needn't lie on the path. A height is over the sheet's middle plane, as that lies about the atom. The solid metal is hcp Cd.", "empty_sheet": {"cell": "C96", "unstrained_lattice_constant_A": 2.455, "faces_are_alike": true, "widest_straight_channel_radius_to_the_nuclei_A": 1.54, "buckling_A": 0.11, "cell_moment_muB": {"r²SCAN+rVV10": 0.0, "HSE06+rVV10": 0.0, "rev-vdW-DF2": 0.0, "RPBE": 0.0}, "work_function_of_the_upper_face_eV": 4.41, "about": "The cell holds two opposed boundaries, 9.7 Å apart, and its sides were relaxed before the guest came."}, "free_atom_moment_muB": {"r²SCAN+rVV10": 0.0, "HSE06+rVV10": 0.0, "rev-vdW-DF2": 0.0, "RPBE": 0.0}, "energies": {"barrier_from_above_eV": {"r²SCAN+rVV10": 9.7, "HSE06+rVV10": 10.29, "rev-vdW-DF2": 9.6, "RPBE": 9.62}, "binding_energy_eV": {"r²SCAN+rVV10": 0.18, "HSE06+rVV10": 0.18, "rev-vdW-DF2": 0.14, "RPBE": -0.11}, "top_over_the_free_atom_eV": {"r²SCAN+rVV10": 9.52, "HSE06+rVV10": 10.11, "rev-vdW-DF2": 9.46, "RPBE": 9.73}, "deepest_minimum_over_the_solid_metal_eV": {"r²SCAN+rVV10": 1.15}, "top_over_the_solid_metal_eV": {"r²SCAN+rVV10": 10.85}, "deepest_minimum_over_an_adatom_on_the_perfect_sheet_eV": {"r²SCAN+rVV10": 0.0, "HSE06+rVV10": 0.0, "rev-vdW-DF2": 0.0, "RPBE": 0.0}, "top_over_an_adatom_on_the_perfect_sheet_eV": {"r²SCAN+rVV10": 9.7, "HSE06+rVV10": 10.29, "rev-vdW-DF2": 9.6, "RPBE": 9.62}}, "agreement": {"barrier_from_above": "The 4 functionals span 0.69 eV (7% of r²SCAN+rVV10's value), and agree on the sign.", "binding_energy": "The 4 functionals span 0.29 eV (161% of r²SCAN+rVV10's value), and differ in sign.", "top_over_the_free_atom": "The 4 functionals span 0.65 eV (7% of r²SCAN+rVV10's value), and agree on the sign."}, "rates": {"about": "log₁₀ of the passages a second of an atom at the upper landing, by Arrhenius's law with an assumed, and not calculated, attempt frequency of 10¹³ per second. It leaves out getting away on the far side, and the atom's leaving by easier ways.", "at_100_C": {"r²SCAN+rVV10": -118.0, "HSE06+rVV10": -126.0, "rev-vdW-DF2": -116.7, "RPBE": -116.9, "spread_in_decades": 9.3}, "at_400_C": {"r²SCAN+rVV10": -59.6, "HSE06+rVV10": -64.0, "rev-vdW-DF2": -58.9, "RPBE": -59.0, "spread_in_decades": 5.2}}, "landing_from_above": {"height_A": 3.36, "nearest_neighbours_A": {"C": [3.41, 3.47]}, "guest_hirshfeld_moment_muB": 0.0, "guest_bader_charge_e": 0.03, "largest_move_of_a_sheet_atom_A": 0.06, "cell_moment_muB": {"r²SCAN+rVV10": 0.0, "HSE06+rVV10": 0.0, "rev-vdW-DF2": 0.0, "RPBE": 0.0}, "work_function_of_the_upper_face_eV": 4.49}, "top_of_the_path": {"height_A": 0.05, "nearest_neighbours_A": {"C": [1.98, 2.0, 2.13, 2.18]}, "guest_hirshfeld_moment_muB": 0.0, "guest_bader_charge_e": 0.9, "sheet_bonds_opened": ["C–C from 1.49 to 3.37 Å", "C–C from 1.40 to 3.38 Å"], "largest_move_of_a_sheet_atom_A": 2.53, "cell_moment_muB": {"r²SCAN+rVV10": 0.0, "HSE06+rVV10": 0.0, "rev-vdW-DF2": 0.0, "RPBE": 0.0}, "work_function_of_the_upper_face_eV": 4.6, "energy_of_bending_the_sheet_alone_eV": 11.68}, "path": {"about": "From above to below, in r²SCAN+rVV10, without the finer mesh. Energies count from the landing from above, and the images' include the smearing's entropy.", "steps": [{"minimum_eV": 0.0, "height_A": 3.36, "nearest_neighbours_A": {"C": [3.41, 3.47]}}, {"hop": "climbed", "top_eV": 9.66, "images_height_A": [3.36, 3.38, 3.09, 1.87, 0.05, -1.28, -2.69, -3.35, -3.36], "images_eV": [0.0, 0.02, 0.37, 7.73, 9.66, 9.0, 1.68, 0.05, 0.0], "images_cell_moment_muB": [0, 0, 0, 0, 0, 0, 0, 0, 0]}, {"minimum_eV": 0.0, "height_A": -3.36, "nearest_neighbours_A": {"C": [3.41, 3.47]}}], "crosses_this_far_from_the_axis_A": 1.1, "higher_paths_tops_eV": [10.37]}, "structures": {"about": "Cartesian positions in Å, from r²SCAN+rVV10, of the guest and of 24 of the sheet's atoms about its way.", "cell": [[13.051, 0.0, 0.0], [0.0, 19.346, 0.0], [0.0, 0.0, 14.0]], "empty": ["C -3.27 2.38 0.04", "C -2.78 1.10 0.05", "C -1.43 0.72 0.05", "C 0.95 1.38 0.04", "C -0.44 1.71 0.04", "C 1.84 2.52 0.03", "C -0.92 3.08 0.02", "C 3.74 -1.10 0.05", "C 3.26 2.38 0.04", "C 3.26 -2.38 0.04", "C -2.31 -3.41 0.02", "C 2.89 0.00 0.06", "C 1.50 0.00 0.05", "C 3.74 1.10 0.05", "C 1.84 -2.52 0.03", "C -0.44 -1.71 0.04", "C 0.95 -1.38 0.04", "C -0.92 -3.08 0.02", "C 0.00 -4.16 0.01", "C 1.38 -3.87 0.01", "C -1.43 -0.72 0.05", "C -3.64 0.00 0.06", "C -2.78 -1.10 0.05", "C -3.27 -2.38 0.04"], "landing_from_above": ["Cd -1.44 -0.08 3.36", "C -3.27 2.37 -0.02", "C -2.78 1.10 -0.01", "C -1.43 0.72 -0.01", "C 0.95 1.39 0.00", "C -0.44 1.71 -0.02", "C 1.84 2.52 -0.02", "C -0.92 3.08 -0.04", "C 3.74 -1.10 0.07", "C 3.26 2.38 0.00", "C 3.26 -2.37 0.07", "C -2.31 -3.41 0.05", "C 2.89 0.00 0.05", "C 1.50 0.00 0.03", "C 3.74 1.10 0.03", "C 1.84 -2.52 0.05", "C -0.44 -1.71 0.03", "C 0.95 -1.39 0.04", "C -0.92 -3.08 0.04", "C 0.00 -4.16 0.05", "C 1.38 -3.87 0.05", "C -1.43 -0.72 0.01", "C -3.64 0.00 0.01", "C -2.78 -1.10 0.02", "C -3.27 -2.38 0.05"], "top_of_the_path": ["Cd 0.18 -1.09 -0.75", "C -3.31 2.40 0.30", "C -2.85 1.12 0.28", "C -1.48 0.75 0.36", "C 0.96 1.56 0.13", "C -0.46 1.77 0.35", "C 1.86 2.65 0.25", "C -0.94 3.13 0.43", "C 3.66 -1.07 -0.80", "C 3.26 2.42 0.13", "C 3.27 -2.41 -1.08", "C -2.33 -3.47 -0.86", "C 2.85 0.11 -0.48", "C 1.51 0.34 -0.31", "C 3.73 1.15 -0.16", "C 1.97 -2.89 -1.56", "C -0.33 -2.55 -2.29", "C 0.94 -2.32 -2.31", "C -0.98 -3.44 -1.41", "C 0.02 -4.41 -1.00", "C 1.44 -4.14 -1.08", "C -1.47 -0.65 0.26", "C -3.67 0.00 0.03", "C -2.76 -1.10 -0.10", "C -3.22 -2.34 -0.55"]}, "run_times": ["relaxation with r²SCAN+rVV10 in our DFT code (2 atoms): 4 s on 8 vCPUs (AMD EPYC).", "starting structures, relaxed by the learned potential PET-MAD-S 1.6 (96 atoms): 95 s on 4 vCPUs (AMD EPYC).", "relaxation with r²SCAN+rVV10 in our DFT code (96 atoms): 37 s on 16 vCPUs (AMD EPYC).", "r²SCAN+rVV10 relaxations in our DFT code, with searches for lower electronic states, 7 runs (96 to 97 atoms): 43 to 438 s each on 16 vCPUs (AMD EPYC).", "a search for resting places and paths, by the learned potential PET-MAD-S 1.6 (97 atoms): 757 s on 8 vCPUs (AMD EPYC).", "r²SCAN+rVV10 climbing elastic band in our DFT code, with a search for lower electronic states at its top, 2 runs (97 atoms): 314 to 482 s each on 16 vCPUs (AMD EPYC).", "single points in our DFT code, with searches for lower electronic states, by r²SCAN+rVV10, rev-vdW-DF2, RPBE, 6 runs (1 to 97 atoms): 16 to 367 s each on 16 vCPUs (AMD EPYC, AMD EPYC 9755, Intel Xeon 6975P-C).", "HSE06+rVV10 single point in our DFT code, started from r²SCAN+rVV10's, with searches for lower electronic states, 3 runs (96 to 97 atoms): 22 to 37 s each on one H200.", "single points in our DFT code, with searches for lower electronic states, by r²SCAN+rVV10 (96 atoms): 171 s on 16 vCPUs (AMD EPYC).", "HSE06+rVV10 single point in our DFT code, started from r²SCAN+rVV10's, with searches for lower electronic states (1 atoms): 13 s on one H100.", "r²SCAN+rVV10 relaxation of the solid metal in our DFT code (2 atoms): 7 s on 8 vCPUs (AMD EPYC)."]}